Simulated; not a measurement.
{"series": "Core levels of the products of the adsorption of GaMe3 on Si₀.₅Ge₀.₅(100)", "what_changes": "how the surface is ended", "about": "These values are gathered from the members' own records, and the series may have further members that aren't given here. A pair of members is compared in the methods that have both. The methods disagree on it if two put it in opposite orders, each by more than any stated margin, and it's otherwise too close to tell if one is within that margin. Signs are counted likewise. A percentage is null where the mean size is within the margin. Agreement between methods doesn't show that they're right.", "quantities": [{"quantity": "Ga 2p3/2 binding energy from the clean face's vacuum level, in eV", "methods_and_checks": ["Plane-wave PAW DFT in VASP 6.6.1, as the difference of total energies with and without a core hole, corrected on a surface for the hole's periodic images. Each functional takes the same structure, which r²SCAN+rVV10 in our DFT code relaxed, mostly from a learned potential's proposal. Each element's binding energies are tied to one measured line, so the functionals' agreement on their size shows little, and it's their changes between members that test them. The runs have a frozen core, and on our test molecules r²SCAN's 2p shifts of Al, Si, P and S were on average 6 to 7% larger than all-electron PySCF's, by up to 0.6 eV, and some metals' were off by as large a share or more. A small shift whose initial- and final-state parts nearly cancel can be off by a larger one. A member with unlike atoms of an element gives the sort that its note names. Unless the quantity names an element, that atom can be of another element from one member to the next, as the one that binds comes first. Outside metals each face has its own zero, its vacuum level, so a change of binding energy between faces includes that of their potentials, and spectra wouldn't show it as it stands. Members can differ in their site and coverage, and their own records have the known errors."], "members": [{"member": "bare Si₀.₅Ge₀.₅(100), with buckled dimers (p(2×2))", "note": "2p3/2 of Ga in C2H6Ga, bonded to 2 C, and to Ge of the surface; its sort is unchecked against measurements", "r²SCAN": 1122.05, "HSE06": 1122.06, "PBEsol": 1121.86}, {"member": "Si₀.₅Ge₀.₅(100)-(2×1), with one Cl on each dimer atom", "note": "2p3/2 of Ga in C2H6Ga, bonded to 2 C, and to 2 Cl of the surface; its sort is unchecked against measurements", "r²SCAN": 1123.0, "HSE06": 1123.05, "PBEsol": 1122.79}, {"member": "Si₀.₅Ge₀.₅(100)-(2×1), with one H on each dimer atom", "note": "2p3/2 of Ga in C2H6Ga, bonded to 2 C, and to Ge of the surface; its sort is unchecked against measurements", "r²SCAN": 1122.03, "HSE06": 1122.03, "PBEsol": 1121.87}], "agreement": {"margin": 0.1, "all methods": {"on_each_member's_sign": {"agree": 3, "disagree": 0}, "on_each_pair's_order": {"agree": 2, "disagree": 0, "too_close_to_tell": 1}}, "HSE06 against r²SCAN": {"on_each_member's_sign": {"agree": 3, "disagree": 0}, "on_each_pair's_order": {"agree": 2, "disagree": 0, "too_close_to_tell": 1}, "mean_difference": 0.02, "mean_absolute_difference_as_percent_of_the_mean_size": 0.0, "mean_absolute_difference_in_changes_between_members_as_percent_of_their_mean_size": 5.2}, "PBEsol against r²SCAN": {"on_each_member's_sign": {"agree": 3, "disagree": 0}, "on_each_pair's_order": {"agree": 2, "disagree": 0, "too_close_to_tell": 1}, "mean_difference": -0.187, "mean_absolute_difference_as_percent_of_the_mean_size": 0.0, "mean_absolute_difference_in_changes_between_members_as_percent_of_their_mean_size": 5.2}}}, {"quantity": "shift from free GaMe3's Ga bonded to 3 C, in eV", "methods_and_checks": ["Plane-wave PAW DFT in VASP 6.6.1, as the difference of total energies with and without a core hole, corrected on a surface for the hole's periodic images. Each functional takes the same structure, which r²SCAN+rVV10 in our DFT code relaxed, mostly from a learned potential's proposal. Each element's binding energies are tied to one measured line, so the functionals' agreement on their size shows little, and it's their changes between members that test them. The runs have a frozen core, and on our test molecules r²SCAN's 2p shifts of Al, Si, P and S were on average 6 to 7% larger than all-electron PySCF's, by up to 0.6 eV, and some metals' were off by as large a share or more. A small shift whose initial- and final-state parts nearly cancel can be off by a larger one. A member with unlike atoms of an element gives the sort that its note names. Unless the quantity names an element, that atom can be of another element from one member to the next, as the one that binds comes first. Outside metals each face has its own zero, its vacuum level, so a change of binding energy between faces includes that of their potentials, and spectra wouldn't show it as it stands. Members can differ in their site and coverage, and their own records have the known errors."], "members": [{"member": "bare Si₀.₅Ge₀.₅(100), with buckled dimers (p(2×2))", "note": "2p3/2 of Ga in C2H6Ga, bonded to 2 C, and to Ge of the surface; counted from free GaMe3's Ga bonded to 3 C; its sort is unchecked against measurements", "r²SCAN": -1.11, "HSE06": -1.1, "PBEsol": -1.22}, {"member": "Si₀.₅Ge₀.₅(100)-(2×1), with one Cl on each dimer atom", "note": "2p3/2 of Ga in C2H6Ga, bonded to 2 C, and to 2 Cl of the surface; counted from free GaMe3's Ga bonded to 3 C; its sort is unchecked against measurements", "r²SCAN": -0.15, "HSE06": -0.11, "PBEsol": -0.28}, {"member": "Si₀.₅Ge₀.₅(100)-(2×1), with one H on each dimer atom", "note": "2p3/2 of Ga in C2H6Ga, bonded to 2 C, and to Ge of the surface; counted from free GaMe3's Ga bonded to 3 C; its sort is unchecked against measurements", "r²SCAN": -1.13, "HSE06": -1.13, "PBEsol": -1.2}], "agreement": {"margin": 0.1, "all methods": {"on_each_member's_sign": {"agree": 3, "disagree": 0}, "on_each_pair's_order": {"agree": 2, "disagree": 0, "too_close_to_tell": 1}}, "HSE06 against r²SCAN": {"on_each_member's_sign": {"agree": 3, "disagree": 0}, "on_each_pair's_order": {"agree": 2, "disagree": 0, "too_close_to_tell": 1}, "mean_difference": 0.0167, "mean_absolute_difference_as_percent_of_the_mean_size": 2.1, "mean_absolute_difference_in_changes_between_members_as_percent_of_their_mean_size": 4.1}, "PBEsol against r²SCAN": {"on_each_member's_sign": {"agree": 3, "disagree": 0}, "on_each_pair's_order": {"agree": 2, "disagree": 0, "too_close_to_tell": 1}, "mean_difference": -0.103, "mean_absolute_difference_as_percent_of_the_mean_size": 13.0, "mean_absolute_difference_in_changes_between_members_as_percent_of_their_mean_size": 6.1}}}, {"quantity": "C 1s binding energy from the clean face's vacuum level, in eV", "methods_and_checks": ["Plane-wave PAW DFT in VASP 6.6.1, as the difference of total energies with and without a core hole, corrected on a surface for the hole's periodic images. Each functional takes the same structure, which r²SCAN+rVV10 in our DFT code relaxed, mostly from a learned potential's proposal. Each element's binding energies are tied to one measured line, so the functionals' agreement on their size shows little, and it's their changes between members that test them. The runs have a frozen core, and on our test molecules r²SCAN's 2p shifts of Al, Si, P and S were on average 6 to 7% larger than all-electron PySCF's, by up to 0.6 eV, and some metals' were off by as large a share or more. A small shift whose initial- and final-state parts nearly cancel can be off by a larger one. A member with unlike atoms of an element gives the sort that its note names. Unless the quantity names an element, that atom can be of another element from one member to the next, as the one that binds comes first. Outside metals each face has its own zero, its vacuum level, so a change of binding energy between faces includes that of their potentials, and spectra wouldn't show it as it stands. Members can differ in their site and coverage, and their own records have the known errors."], "members": [{"member": "bare Si₀.₅Ge₀.₅(100), with buckled dimers (p(2×2))", "note": "1s of C in CH3, bonded to 3 H, and to Si of the surface; its sort is unchecked against measurements", "r²SCAN": 288.81, "HSE06": 288.78, "PBEsol": 288.8}, {"member": "Si₀.₅Ge₀.₅(100)-(2×1), with one Cl on each dimer atom", "note": "1s of C in CH3, bonded to 3 H, and to Ge of the surface; its sort is unchecked against measurements", "r²SCAN": 289.4, "HSE06": 289.44, "PBEsol": 289.37}, {"member": "Si₀.₅Ge₀.₅(100)-(2×1), with one H on each dimer atom", "note": "1s of C in CH3, bonded to 3 H, and to Si of the surface; its sort is unchecked against measurements", "r²SCAN": 289.07, "HSE06": 289.08, "PBEsol": 289.03}], "agreement": {"margin": 0.1, "all methods": {"on_each_member's_sign": {"agree": 3, "disagree": 0}, "on_each_pair's_order": {"agree": 3, "disagree": 0}}, "HSE06 against r²SCAN": {"on_each_member's_sign": {"agree": 3, "disagree": 0}, "on_each_pair's_order": {"agree": 3, "disagree": 0}, "mean_difference": 0.00667, "mean_absolute_difference_as_percent_of_the_mean_size": 0.0, "mean_absolute_difference_in_changes_between_members_as_percent_of_their_mean_size": 11.9}, "PBEsol against r²SCAN": {"on_each_member's_sign": {"agree": 3, "disagree": 0}, "on_each_pair's_order": {"agree": 3, "disagree": 0}, "mean_difference": -0.0267, "mean_absolute_difference_as_percent_of_the_mean_size": 0.0, "mean_absolute_difference_in_changes_between_members_as_percent_of_their_mean_size": 5.1}}}, {"quantity": "shift from free GaMe3's C bonded to 3 H and Ga, in eV", "methods_and_checks": ["Plane-wave PAW DFT in VASP 6.6.1, as the difference of total energies with and without a core hole, corrected on a surface for the hole's periodic images. Each functional takes the same structure, which r²SCAN+rVV10 in our DFT code relaxed, mostly from a learned potential's proposal. Each element's binding energies are tied to one measured line, so the functionals' agreement on their size shows little, and it's their changes between members that test them. The runs have a frozen core, and on our test molecules r²SCAN's 2p shifts of Al, Si, P and S were on average 6 to 7% larger than all-electron PySCF's, by up to 0.6 eV, and some metals' were off by as large a share or more. A small shift whose initial- and final-state parts nearly cancel can be off by a larger one. A member with unlike atoms of an element gives the sort that its note names. Unless the quantity names an element, that atom can be of another element from one member to the next, as the one that binds comes first. Outside metals each face has its own zero, its vacuum level, so a change of binding energy between faces includes that of their potentials, and spectra wouldn't show it as it stands. Members can differ in their site and coverage, and their own records have the known errors."], "members": [{"member": "bare Si₀.₅Ge₀.₅(100), with buckled dimers (p(2×2))", "note": "1s of C in CH3, bonded to 3 H, and to Si of the surface; counted from free GaMe3's C bonded to 3 H and Ga; its sort is unchecked against measurements", "r²SCAN": -0.77, "HSE06": -0.81, "PBEsol": -0.87}, {"member": "Si₀.₅Ge₀.₅(100)-(2×1), with one Cl on each dimer atom", "note": "1s of C in CH3, bonded to 3 H, and to Ge of the surface; counted from free GaMe3's C bonded to 3 H and Ga; its sort is unchecked against measurements", "r²SCAN": -0.18, "HSE06": -0.15, "PBEsol": -0.31}, {"member": "Si₀.₅Ge₀.₅(100)-(2×1), with one H on each dimer atom", "note": "1s of C in CH3, bonded to 3 H, and to Si of the surface; counted from free GaMe3's C bonded to 3 H and Ga; its sort is unchecked against measurements", "r²SCAN": -0.51, "HSE06": -0.52, "PBEsol": -0.64}], "agreement": {"margin": 0.1, "all methods": {"on_each_member's_sign": {"agree": 3, "disagree": 0}, "on_each_pair's_order": {"agree": 3, "disagree": 0}}, "HSE06 against r²SCAN": {"on_each_member's_sign": {"agree": 3, "disagree": 0}, "on_each_pair's_order": {"agree": 3, "disagree": 0}, "mean_difference": -0.00667, "mean_absolute_difference_as_percent_of_the_mean_size": 5.5, "mean_absolute_difference_in_changes_between_members_as_percent_of_their_mean_size": 11.9}, "PBEsol against r²SCAN": {"on_each_member's_sign": {"agree": 3, "disagree": 0}, "on_each_pair's_order": {"agree": 3, "disagree": 0}, "mean_difference": -0.12, "mean_absolute_difference_as_percent_of_the_mean_size": 24.7, "mean_absolute_difference_in_changes_between_members_as_percent_of_their_mean_size": 5.1}}}, {"quantity": "shift from the substrate's own line, of a surface atom that the species has changed, in eV", "methods_and_checks": ["Plane-wave PAW DFT in VASP 6.6.1, as the difference of total energies with and without a core hole, corrected on a surface for the hole's periodic images. Each functional takes the same structure, which r²SCAN+rVV10 in our DFT code relaxed, mostly from a learned potential's proposal. Each element's binding energies are tied to one measured line, so the functionals' agreement on their size shows little, and it's their changes between members that test them. The runs have a frozen core, and on our test molecules r²SCAN's 2p shifts of Al, Si, P and S were on average 6 to 7% larger than all-electron PySCF's, by up to 0.6 eV, and some metals' were off by as large a share or more. A small shift whose initial- and final-state parts nearly cancel can be off by a larger one. A member with unlike atoms of an element gives the sort that its note names. Unless the quantity names an element, that atom can be of another element from one member to the next, as the one that binds comes first. Outside metals each face has its own zero, its vacuum level, so a change of binding energy between faces includes that of their potentials, and spectra wouldn't show it as it stands. Members can differ in their site and coverage, and their own records have the known errors."], "members": [{"member": "bare Si₀.₅Ge₀.₅(100), with buckled dimers (p(2×2))", "note": "3d5/2 of surface Ge bonded to 3 Si, and to Ga of the species; its sort is unchecked against measurements", "r²SCAN": -0.1, "HSE06": -0.07, "PBEsol": -0.08}, {"member": "Si₀.₅Ge₀.₅(100)-(2×1), with one Cl on each dimer atom", "note": "3d5/2 of surface Ge bonded to 3 Si, and to C of the species; its sort is unchecked against measurements", "r²SCAN": 0.05, "HSE06": 0.05, "PBEsol": 0.05}, {"member": "Si₀.₅Ge₀.₅(100)-(2×1), with one H on each dimer atom", "note": "2p3/2 of surface Si bonded to H, Si and Ge, and to C of the species; its sort is unchecked against measurements", "r²SCAN": 0.46, "HSE06": 0.45, "PBEsol": 0.36}], "agreement": {"margin": 0.1, "all methods": {"on_each_member's_sign": {"agree": 1, "disagree": 0, "too_close_to_tell": 2}, "on_each_pair's_order": {"agree": 3, "disagree": 0}}, "HSE06 against r²SCAN": {"on_each_member's_sign": {"agree": 1, "disagree": 0, "too_close_to_tell": 2}, "on_each_pair's_order": {"agree": 3, "disagree": 0}, "mean_difference": 0.00667, "mean_absolute_difference_as_percent_of_the_mean_size": 6.6, "mean_absolute_difference_in_changes_between_members_as_percent_of_their_mean_size": 7.1}, "PBEsol against r²SCAN": {"on_each_member's_sign": {"agree": 1, "disagree": 0, "too_close_to_tell": 2}, "on_each_pair's_order": {"agree": 3, "disagree": 0}, "mean_difference": -0.0267, "mean_absolute_difference_as_percent_of_the_mean_size": 19.7, "mean_absolute_difference_in_changes_between_members_as_percent_of_their_mean_size": 21.4}}}]}